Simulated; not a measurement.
{"what": "the Si 2p and O 1s XPS lines at a defect", "defect": "a dangling bond on Si, backed by three O", "place": "3.2 Å into the amorphous SiO₂ from interface 2, strained Si₀.₅Ge₀.₅(001) under SiO₂", "stack": "SiO₂ on strained Si₀.₅Ge₀.₅(001)", "series": ["XPS lines: the dangling bonds of one stack, in a stack of SiO₂ on strained Si₀.₅Ge₀.₅(001)"], "model": "The clean cell has 208 atoms and is 10.9 × 10.9 Å in the plane. It repeats 18 Å of Si₀.₅Ge₀.₅ and 12 Å of amorphous SiO₂, with no vacuum. In the plane the Si₀.₅Ge₀.₅ has r²SCAN's lattice constant of Si (a = 5.444 Å). The alloy is ordered, but its atoms that bond to the film's anions are all Si, and so are those that bear H. Its band edges are those of a 16-atom cell, which in r²SCAN lay within 0.06 eV (about 10% of the gap) of the mean of six random 64-atom ones. The film is one small, fully bonded network of about 2.2 g/cm³, which stands in for the glass. The channel's atoms with one, two and three bonds to O number 2, 5 and 2 at interface 1, and 2, 5 and 0 at interface 2. The cell has the bonds of a model of SiO₂ on Si(001). That is one of 48 networks that were annealed by switching bonds under a model of springs, with six H atoms on chosen sorts of site. The learned potential PET-MAD relaxed the lowest, and r²SCAN chose among eight for a low energy, a clean gap, a small field in the channel and a usual density. The cell was aged until 47 anneals and pushes with PET-MAD proposed nothing that r²SCAN put 0.01 eV lower. r²SCAN then relaxed its atoms and its period. A real interface has many local structures, and this is only one. The disorder of so small a cell leaves a built-in field of about 0.5 V/nm in the film, in HSE06, which shifts its levels with depth.", "method": "XPS binding energies by ΔSCF in VASP 6.6.1, with plane waves to 420 eV and PAW potentials, in the screened hybrid HSE06, the meta-GGA r²SCAN and the GGA PBEsol, each self-consistent. A binding energy is the total energy with one core electron taken from one atom, less the ground state's, with the atoms held. The valence electrons relax about the hole. The hole is spherical and has no spin, and the other core electrons are frozen, so there are no multiplets, spin–orbit splittings, satellites or widths. The structures were relaxed beforehand in our DFT code's HSE06. The runs have the one k-point (¼, ¼, ¼). The electron leaves the cell, and the hole's periodic images are removed by this study's own solution of Komsa and Pasquarello's model, with the layers' calculated optical permittivities. That leaves a lone hole at its nearest interface, with the thick layer on each side going on for ever, and with any layer of under 8.5 Å between them as it is. No layer has free carriers. The defect has the lowest form that a search found near its site, from starts that were built by rule or proposed by learned potentials. It's named as it was built, and its bonds show what it became. Only a few of the added and near atoms have a hole. Most near ones were picked for a bond to an added atom or for the largest change of their potential in our DFT code, so they aren't typical. Each charge has the spin that a search for lower electronic states found in our DFT code, and keeps it with the hole. Of the charges that stayed at the defect, those given are up to three that HSE06 has lowest as the Fermi level crosses the gap of Si₀.₅Ge₀.₅, with the one at its top, and the neutral one of a bare O vacancy. None under −4 was tried, and those over +4 only for some impurities and added protons. The defect's own images are removed by that model too, with static permittivities, and its cell is lined up with the clean stack at the far atoms. The PAW files are Ge_d_GW, H, O and Si_GW. VASP's warning from BRMIX comes once, as a charged cell's run starts from neutral atoms' densities, and is harmless there. Where mixing didn't settle, a run went on by direct minimisation, and any error from FEXCP is that first try's.", "known_errors": "Against measurements, this study's HSE06 values (r²SCAN's at metals) were off on average by 0.32 eV (28.4%) in 55 shifts of atoms at interfaces or defects (with the right sign in 50 of the 51 of 0.3 eV or more), 0.33 eV (12.1%) in 16 shifts between layers (with the right sign in 16 of the 16 of 0.3 eV or more) and 0.42 eV (42% of a typical shift of 1 eV) in 38 lines counted from another element's or from a metal's Fermi level. Our marks are 25% with nine right signs in ten for each of the first two groups, and 0.5 eV for the third. By those, the first misses. Without GeO₂'s values, whose miss led us to change Ge's PAW file, the first group was 0.29 eV (26.6%) off, and the first misses. 49 more measured values have no calculated one. A measured peak's assignment to a bonding is itself often inferred, and some were measured on another shell, as Ga's and Ge's 3d. Of the shifts in the first two groups, Si's 36 were 0.20 eV (10.8%) off; O's 12 were 0.50 eV (32.1%) off. As a test of the frozen core, HSE06's shifts between gas molecules were set against all-electron ΔSCF in PySCF: Si 2p was, on average over 5 shifts, 0.26 eV (12%) too large; O 1s was, on average over 15 shifts, 0.02 eV (1%) off. In r²SCAN, a cell of twice the area moved six shifts in three clean stacks by up to 0.04 eV (4% of a shift of 1 eV), and a 4 × 4 mesh of k-points by up to 0.01. A shift between two layers includes this model's interface dipole. Its error can only be judged from the band offsets, which have the functional's own error too. In our DFT code's HSE06 its barrier for electrons from Si₀.₅Ge₀.₅ into amorphous SiO₂, as a mean over its interfaces, is 0.70 eV (23%) under one laboratory's measurement. Over this study's defects the size checks average 0.02, 0.03 and 0.07 eV at charges 0, ±1 and ±2 (about 9, 3 and 6% of the initial-state changes), though far-reaching forms have none. At ±3 and ±4, where few have one, the correction for the defect's images averages 0.4 eV (25%). No higher charge has one, so those are the least sure. ", "notes": ["An unpaired electron splits the lines of the atoms that it lies on, and the values are of the mean.", "No value is given where it wasn't run, as r²SCAN's hole had drawn electrons into an empty level. That is so in HSE06 for Si112 in charge 0.", "No value is given where the hole pulls an empty level under the filled ones, and draws electrons into it, which sudden photoemission need not do. That is so in r²SCAN and PBEsol for Si112 in charge 0."], "conventions": "A shift is positive where the binding energy is higher, and counts from a layer's mean line in the clean stack: Si 2p from that of the Si₀.₅Ge₀.₅ and O 1s from that of the amorphous SiO₂. A mean line is that of the layer's regular inner atoms, with their mean initial state and the mean screening of up to three of them. A shift's initial-state part is that of the core's Kohn–Sham level in the ground state, and its final-state part is the rest, which comes from how the hole is screened. Each binding energy is calculated as a difference from the same line in a gas, and put on an absolute scale by the measured Si 2p at 107.3 eV in SiH₄ (as given in Ozaki, arXiv:1607.05544, 2016) and O 1s at 539.9 eV in H₂O (as given in Huang, J. Chem. Theory Comput., 20, 7990, 2024). A shift uses no measured value. The valence edge of Si₀.₅Ge₀.₅ is its bulk's, at the layer's middle in the clean stack, in each functional's own bands, and a crystal's includes spin–orbit coupling. Its distance from this cell's last filled level is our DFT code's, with r²SCAN's for PBEsol. A measurement from the Fermi level is higher by that level's height over the edge. An IAO charge is an atom's charge in our DFT code's intrinsic atomic orbitals, in HSE06, without the hole. Atoms keep their numbers in the clean stack. A depth counts from the plane that divides two layers, which an interface's own atoms can lie on either side of. Both interfaces are strained Si₀.₅Ge₀.₅(001) under SiO₂. Added atoms follow the last. A change is an atom's binding energy with the defect, less its own in the clean stack. Places in Å count from the defect's centre, with z across the layers. A size check is what a cell of twice the area, relaxed again, would add to a line's initial-state part, going by the potential at that atom in our DFT code's HSE06. The values don't include it.", "mean_lines_of_the_clean_stack": [{"line": "Si 2p", "layer": "Si₀.₅Ge₀.₅", "inner_atoms": 36, "of_which_a_hole_counts_in_the_mean": 1, "shift_eV": "the zero", "Si 2p binding energy from the valence edge of Si₀.₅Ge₀.₅, eV": {"HSE06": 99.67, "r²SCAN": 99.78, "PBEsol": 100.07}, "standard_deviation_of_their_initial_state_shifts_in_PBEsol_eV": 0.07, "slope_of_the_layer's_initial_state_shifts_along_z_in_PBEsol_eV_per_nm": -0.03, "part of the line that is screening by the other layers, in the continuum model, eV": 0.02}, {"line": "Si 2p", "layer": "amorphous SiO₂", "inner_atoms": 17, "of_which_a_hole_counts_in_the_mean": 3, "shift_eV": {"HSE06": 4.2, "r²SCAN": 4.3, "PBEsol": 3.9}, "Si 2p binding energy from the valence edge of Si₀.₅Ge₀.₅, eV": {"HSE06": 103.86, "r²SCAN": 104.08, "PBEsol": 103.98}, "standard_deviation_of_their_initial_state_shifts_in_PBEsol_eV": 0.23, "slope_of_the_layer's_initial_state_shifts_along_z_in_PBEsol_eV_per_nm": 0.69, "part of the line that is screening by the other layers, in the continuum model, eV": -0.24}, {"line": "O 1s", "layer": "amorphous SiO₂", "inner_atoms": 28, "of_which_a_hole_counts_in_the_mean": 3, "shift_eV": "the zero", "O 1s binding energy from the valence edge of Si₀.₅Ge₀.₅, eV": {"HSE06": 532.85, "r²SCAN": 533.13, "PBEsol": 533.27}, "standard_deviation_of_their_initial_state_shifts_in_PBEsol_eV": 0.15, "slope_of_the_layer's_initial_state_shifts_along_z_in_PBEsol_eV_per_nm": 0.69, "part of the line that is screening by the other layers, in the continuum model, eV": -0.24}], "the_same_atoms_in_the_clean_stack": [{"atom": "Si112", "place": "3.6 Å into the amorphous SiO₂ from interface 2", "bonds_angstrom": {"H113": 1.466, "O195": 1.613, "O199": 1.62, "O151": 1.637}, "iao_charge": 1.59, "Si 2p shift, eV": {"HSE06": 3.65, "r²SCAN": 3.76, "PBEsol": 3.4}, "parts_of_PBEsol's_shift_eV": {"initial_state": 1.06, "final_state": 2.34}}, {"atom": "O160", "place": "0.7 Å into the amorphous SiO₂ from interface 2", "bonds_angstrom": {"Si139": 1.615, "Si3": 1.648}, "bond_angles_degrees": [148], "iao_charge": -0.9, "O 1s shift, eV": {"HSE06": -0.61, "r²SCAN": -0.62, "PBEsol": -0.63}, "parts_of_PBEsol's_shift_eV": {"initial_state": 0.29, "final_state": -0.92}}], "with_the_defect": [{"charge": "0", "net_spin_moment_mu_B": 1, "hirshfeld_spins_in_dft's_HSE06": {"Si112": 0.63}, "Fermi levels at which our DFT code's HSE06 has it lowest of the charges that stayed at the defect, in eV over the valence edge of Si₀.₅Ge₀.₅ where that layer comes nearest, in a gap of 0.74 eV": [0.0, 0.74], "place": "3.2 Å into the amorphous SiO₂ from interface 2", "atoms_with_a_hole": [{"atom": "Si112", "which": "0.0 Å from the defect's centre", "place": "3.2 Å into the amorphous SiO₂ from interface 2", "bonds_angstrom": {"O195": 1.63, "O199": 1.636, "O151": 1.637}, "bond_angles_degrees": [106, 110, 112], "iao_charge": 1.4, "size_check_eV": 0.01}, {"atom": "O160", "which": "3.2 Å from the defect's centre", "place": "0.7 Å into the amorphous SiO₂ from interface 2", "bonds_angstrom": {"Si139": 1.619, "Si3": 1.651}, "bond_angles_degrees": [150], "iao_charge": -0.9, "O 1s shift, eV": {"HSE06": -0.62, "r²SCAN": -0.64, "PBEsol": -0.65}, "parts_of_PBEsol's_shift_eV": {"initial_state": 0.36, "final_state": -1.01}, "change_eV": {"HSE06": -0.01, "r²SCAN": -0.01, "PBEsol": -0.02}, "parts_of_PBEsol's_change_eV": {"initial_state": 0.07, "final_state": -0.09}, "size_check_eV": 0.01}], "near_atoms_angstrom": {"Si112": [0.0, 0.0, 0.0], "O195": [-0.16, 0.11, -1.62], "O199": [-0.54, 1.38, 0.7], "O151": [1.59, -0.24, 0.29], "Si130": [2.88, -0.95, -0.39], "Si121": [-0.97, -0.51, -2.87], "Si129": [-1.51, 2.14, 1.75], "O160": [-0.23, -1.93, 2.52], "O164": [2.38, -2.05, -1.47], "O176": [-2.47, -0.82, -2.45], "O146": [-2.36, -2.6, 0.94], "O185": [-2.6, 1.11, 2.38], "Si139": [-1.06, -3.1, 1.77], "O205": [1.77, -0.33, 3.38], "O147": [-0.33, -1.9, -3.4], "O143": [3.76, 0.22, -1.08], "O207": [-0.03, -3.84, 0.78]}, "PBEsol's initial-state changes of the near atoms' lines, with no hole, eV": {"Si112 2p": 0.22, "O195 1s": 0.11, "O199 1s": 0.13, "O151 1s": 0.08, "Si130 2p": 0.01, "Si121 2p": 0.02, "Si129 2p": 0.01, "O160 1s": 0.07, "O164 1s": 0.01, "O176 1s": 0.06, "O146 1s": -0.01, "O185 1s": 0.04, "Si139 2p": 0.03, "O205 1s": 0.01, "O147 1s": 0.02, "O143 1s": -0.01, "O207 1s": 0.01}}], "median minutes for one hole on 32 CPUs, with each functional starting from the last one's orbitals": {"PBEsol": 3.9, "r²SCAN": 4.7, "HSE06": 24.1}, "run_times": ["single points of the ground state in VASP, in PBEsol, then r²SCAN, then HSE06, 2 runs (207 to 208 atoms): 1,834 to 4,400 s each on 32 vCPUs (AMD EPYC).", "single points with a core hole in VASP, in PBEsol, then r²SCAN, then HSE06, 10 runs (207 to 208 atoms): 1,550 to 5,498 s each on 32 vCPUs (AMD EPYC, Intel Xeon).", "single points with a core hole in VASP, in PBEsol, then r²SCAN (207 atoms): 1,397 s on 32 vCPUs (Intel Xeon)."]}